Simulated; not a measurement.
{"formula": "CsTl2ZrBr8", "space_group": "P2/m", "property": "relaxed structure and formation energy", "method": {"name": "r²SCAN+rVV10", "program": "our DFT code"}, "notes": ["The values with spin–orbit coupling rest on a further run, with no atom moved. All the others leave it out. In our tests on six compounds, our DFT code and VASP differed by 0.01 eV per atom on average in the coupling's effect on the formation energy.", "The hull is built from a list of measured and predicted phases of these elements, in the same method. Most of those were relaxed by a learned potential and then loosely by DFT, which in a few left the potential's cell as it was.", "In our tests the cohesive energies of 22 transition metals missed by 0.4 eV per atom on average, and a compound carries its elements' errors in proportion.", "Without spin–orbit coupling, which lowers free atoms of Tl, Pb, Bi and Po, the cohesive energy is too high.", "The states at the Fermi level are averaged over about 0.1 eV.", "A label such as Br1 counts that element's sites, in the structure's order.", "Our list of phases has no other structure of this formula, so none was compared."], "caution": "Some of these results are doubtful; see the notes after them.", "values": {"formation_energy_eV_per_atom": -1.362, "energy_above_hull_meV_per_atom": 50, "cohesive_energy_eV_per_atom": 3.31, "band_gap_eV": 0.0, "states_at_fermi_level_per_eV_per_atom": 0.04, "unenhanced_sommerfeld_coefficient_mJ_per_K2_per_mol_of_atoms": 0.11, "density_g_per_cm3": 5.33, "volume_Å3_per_atom": 33.01, "magnetic_order": "none", "formation_energy_with_spin_orbit_eV_per_atom": -1.331, "band_gap_with_spin_orbit_eV": 0.0, "states_at_fermi_level_with_spin_orbit_per_eV_per_atom": 0.05, "dimensions_of_bonding": 3, "is_polar": false, "nearest_neighbours_Å": {"Zr–Br": 2.62, "Br–Br": 2.93, "Tl–Br": 3.21, "Cs–Br": 3.77}, "neighbours": {"Cs": "12 Br (2 at 3.77, 6 at 3.83 and 4 at 3.94 Å) [distorted CsBr₁₂ icosahedron]", "Tl": "10 Br at 3.21 to 3.69 Å", "Zr": "6 Br (4 at 2.62 and 2 at 2.64 Å) [ZrBr₆ octahedron, angles 87 to 93°]", "Br1": "1 Zr at 2.64 Å, 2 Tl at 3.69 Å and 2 Cs at 3.77 and 3.83 Å", "Br2": "2 Br at 2.93 and 3.06 Å, 2 Tl at 3.21 and 3.24 Å and 2 Cs at 3.94 Å", "Br3": "1 Zr at 2.62 Å, 3 Tl (1 at 3.37, 1 at 3.48 and 1 at 3.59 Å) and 1 Cs at 3.83 Å"}, "lowest_mixture_of_other_formulas": [{"formula": "Cs2ZrBr6", "space_group": "Fm-3m", "share_of_atoms": 0.375, "formation_energy_eV_per_atom": -1.925, "structure_is_by_analogy": true}, {"formula": "Tl2ZrBr6", "space_group": "P2_1/c", "share_of_atoms": 0.375, "formation_energy_eV_per_atom": -1.362, "structure_is_from": "Alexandria"}, {"formula": "Tl2Br3", "space_group": "C2/c", "share_of_atoms": 0.139, "formation_energy_eV_per_atom": -0.826, "structure_is_from": "the Materials Project"}, {"formula": "TlBr3", "space_group": "C2/m", "share_of_atoms": 0.111, "formation_energy_eV_per_atom": -0.577, "structure_is_by_analogy": true}], "energy_above_that_mixture_meV_per_atom": 50}, "structure": {"cell": {"a": 5.989, "b": 7.32, "c": 9.499, "beta": 107.97}, "sites": [["Cs", "1a", 0, 0, 0], ["Tl", "2n", 0.3376, 0.5, 0.6855], ["Zr", "1c", 0, 0, 0.5], ["Br", "2m", 0.3676, 0, 0.741], ["Br", "2n", 0.2451, 0.5, 0.001], ["Br", "4o", 0.1789, 0.2527, 0.371]], "relaxed_in": "r²SCAN+rVV10", "before_relaxation": {"source": "a calculated one from the Alexandria database", "space_group": "P-1", "cell": {"a": 6.102, "b": 7.615, "c": 9.906, "alpha": 89.93, "beta": 72.11, "gamma": 88.95}, "sites": [["Cs", "1a", 0, 0, 0], ["Tl", "2i", 0.3685, 0.5169, 0.3117], ["Zr", "1f", 0.5, 0, 0.5], ["Br", "2i", 0.1958, 0.2539, 0.6127], ["Br", "2i", 0.2018, 0.7578, 0.6274], ["Br", "2i", 0.2446, 0.4997, 0.0021], ["Br", "2i", 0.3757, 0.9851, 0.2653]]}}, "notes_on_the_results": {"notes": ["DFT reaches this structure both by itself and after a learned potential has taken the relaxation's first steps. No distortion of lower symmetry was looked for, except any that an order of spins or orbitals brings, so the crystal may be unstable against one.", "The crystal's relaxation began in space group P-1 with 12 atoms in the primitive cell, and ended within 0.03 Å of the higher symmetry of space group P2/m.", "Through its 10 Br, Tl shares faces with 2 Tl and 2 Zr, edges with 3 Tl, and corners with 2 Tl and 2 Zr. Through its 6 Br, Zr shares faces with 4 Tl, and corners with 4 Tl. That count leaves out Cs.", "The formation energy is relative to bcc Cs, hcp Tl, ω-Zr (lower in r²SCAN+rVV10 than its usual form) and solid Br₂.", "No lower state came from starting with parallel spins.", "Its Fermi level lies about 1.1 eV below a gap of about 0.7 eV, with 1 hole between them for every 12 atoms.", "In our runs, under 1% of the halogen-rich crystals that began from a measured structure were metals without moments. So the real crystal may distort, split its valences or take moments, and have a gap, though HSE06 seldom opened one in such a metal's own structure."], "on_the_method": {"known_error": "On compounds with a large volume per atom in our tests, it missed measured formation enthalpies by 0.06 eV per atom and volumes by 1.7% on average. Its competing phases and elements may have used any of our builds. Put on one zero, their energies agreed within 0.13 meV per atom in nine of ten, but about one magnetic run in fifty ended in another state."}}, "run_times": {"relaxation_and_ground_state": ["The learned potential PET-MAD, first guess at the structure, which DFT may not use (12 atoms): 22 s on 4 vCPUs (Intel Xeon).", "Our DFT code, r²SCAN+rVV10 single point, 5 runs (12 atoms): from 4 s (24 k-points, spin-polarised) to 20 s (48 k-points, spin-polarised, light settings) on 16 vCPUs, summing to 52 s.", "Our DFT code, r²SCAN+rVV10 relaxation, 4 runs (12 atoms): from 6 s (45 k-points, 5 steps) to 34 s (96 k-points, 7 steps) on 16 vCPUs, summing to 86 s.", "Our DFT code, r²SCAN+rVV10 single point with band energies (12 atoms, 128 k-points, bands at 319 k-points): 27 s on 16 vCPUs (Intel Xeon).", "Our DFT code, r²SCAN+rVV10 single point with density of states (12 atoms, 48 k-points, 384-point k-mesh for the density of states): 14 s on 16 vCPUs (Intel Xeon).", "Our DFT code, r²SCAN+rVV10+SOC single point with density of states (12 atoms, 48 k-points, 384-point k-mesh for the density of states): 55 s on 16 vCPUs (Intel Xeon).", "Together these used 64 vCPU-minutes."]}}